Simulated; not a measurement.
{"formula": "C13H8I2O", "space_group": "Ccc2", "property": "electric field gradients and quadrupole couplings", "method": {"name": "r²SCAN+rVV10", "program": "dft", "known_error": "In our tests on 74 crystals, 83 quadrupole couplings of various elements lay typically 10% from the measured ones, and within 25% four times in five, though small ones can be far off."}, "notes": ["The gradients are for atoms at rest. Vzz is the tensor's principal value of largest size. A coupling is the size of eQVzz/h, for the isotope's tabulated quadrupole moment Q (Stone, IAEA, INDC(NDS)-0833, 2021). A site's number counts its element's sites in the structure's order.", "Spin–orbit coupling is left out, which can move the gradients at and beside I. In our tests it moved some heavy elements' by next to nothing, and Bi's in Bi₂Se₃ by over half.", "Our tests had no ²H. Where water or a CH₃, NH₃ or NH₄ group turns, a measured coupling is an average, and can be far smaller.", "The remaining notes are on the crystal's structure and ground state.", "In a crystal of molecules, the gap in r²SCAN+rVV10 was typically 35 to 45% narrower than by G₀W₀ in our tests.", "With spin–orbit coupling a gap in r²SCAN+rVV10 is usually too narrow, so it needn't be nearer the real one than the gap without."], "values": {"sites": {"C1": {"Vzz_1e21_V_per_m2": 4.57, "asymmetry": 0.13}, "C2": {"Vzz_1e21_V_per_m2": 2.73, "asymmetry": 0.22}, "C3": {"Vzz_1e21_V_per_m2": 3.48, "asymmetry": 0.08}, "C4": {"Vzz_1e21_V_per_m2": 3.41, "asymmetry": 0.06}, "C5": {"Vzz_1e21_V_per_m2": 2.7, "asymmetry": 0.25}, "C6": {"Vzz_1e21_V_per_m2": -3.31, "asymmetry": 0.13}, "C7": {"Vzz_1e21_V_per_m2": 2.32, "asymmetry": 0.4}, "H1": {"Vzz_1e21_V_per_m2": 2.85, "asymmetry": 0.06, "isotope": "2H", "quadrupole_coupling_size_MHz": 0.197, "highest_NQR_line_MHz": 0.151}, "H2": {"Vzz_1e21_V_per_m2": 2.83, "asymmetry": 0.04, "isotope": "2H", "quadrupole_coupling_size_MHz": 0.195, "highest_NQR_line_MHz": 0.149}, "H3": {"Vzz_1e21_V_per_m2": 2.88, "asymmetry": 0.06, "isotope": "2H", "quadrupole_coupling_size_MHz": 0.199, "highest_NQR_line_MHz": 0.152}, "H4": {"Vzz_1e21_V_per_m2": 2.85, "asymmetry": 0.07, "isotope": "2H", "quadrupole_coupling_size_MHz": 0.197, "highest_NQR_line_MHz": 0.151}, "O": {"Vzz_1e21_V_per_m2": -17.9, "asymmetry": 0.22, "isotope": "17O", "quadrupole_coupling_size_MHz": 11.1, "highest_NQR_line_MHz": 3.3}, "I": {"Vzz_1e21_V_per_m2": 107, "asymmetry": 0.08, "Vzz_axis": "towards a neighbouring C", "isotope": "127I", "quadrupole_coupling_size_MHz": 1785, "highest_NQR_line_MHz": 535}}}, "structure": {"cell": {"a": 7.099, "b": 27.992, "c": 5.971}, "sites": [["C", "4c", 0.25, 0.25, 0], ["C", "8d", 0.1667, 0.1538, 0.4367], ["C", "8d", 0.1759, 0.1984, 0.3363], ["C", "8d", 0.18, 0.3366, 0.0097], ["C", "8d", 0.188, 0.3814, 0.108], ["C", "8d", 0.2355, 0.1143, 0.3222], ["C", "8d", 0.2474, 0.2962, 0.1224], ["H", "8d", 0.106, 0.1501, 0.602], ["H", "8d", 0.1213, 0.3324, 0.8433], ["H", "8d", 0.12, 0.2288, 0.4259], ["H", "8d", 0.1356, 0.4125, 0.0196], ["O", "4c", 0.25, 0.25, 0.7943], ["I", "8d", 0.2252, 0.0475, 0.4815]], "relaxed_in": "r²SCAN+rVV10", "starting_structure": "a measured one from the Crystallography Open Database"}, "ground_state": {"method": "r²SCAN+rVV10", "program": "dft", "energy_above_hull_meV_per_atom": 224, "magnetic_order": "none"}, "notes_on_the_results": {"notes": ["Among the atoms of I, Vzz lies along 4 different directions.", "By Löwdin's projections, I's p orbital along the axis of Vzz holds 1.10 electrons, and the two across it 1.94 each on average. These counts move charge from anions to cations, so they compare only between sites with like neighbours, and to about 0.03 electron. In our tests such counts followed large changes of a gradient, but not always those of about 10%.", "The remaining notes are on the crystal's structure and ground state.", "Its volume ends 6% smaller than in the measured structure from which it began. The calculation leaves out thermal and zero-point expansion."]}, "run_times": {"this_property": ["r²SCAN+rVV10 single point with electric field gradients (48 atoms, 64 k-points): 28 s on 16 vCPUs (Intel Xeon).", "r²SCAN+rVV10 single point (48 atoms, 64 k-points): 48 s on 16 vCPUs (Intel Xeon).", "Together these used 20 vCPU-minutes."]}}